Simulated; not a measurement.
{"formula": "MgCr2S4", "space_group": "Fd-3m", "property": "magnetic ground state among collinear orders", "method": {"name": "r²SCAN", "program": "dft", "known_error": "On insulators without a U in our tests, it told rightly whether a magnet has a net moment or is an antiferromagnet in 124 of 135, missed measured ordered moments by 0.4 μB on average, and gave an order to 9 of 22 that really have none. Its competing phases and elements may have used one too. Put on one zero, their energies agreed within 0.13 meV per atom in nine of ten, but about one magnetic run in fifty ended in another state."}, "notes": ["The moments are spins alone, and a site's is that within a sphere whose radius is about 0.4 of its atom's shortest bond."], "caution": "Some of these results are doubtful; see the notes after them.", "structure": {"origin_choice": 2, "cell": {"a": 10.179}, "sites": [["Mg", "8a", 0.125, 0.125, 0.125], ["Cr", "16d", 0.5, 0.5, 0.5], ["S", "32e", 0.2626, 0.2626, 0.2626]], "relaxed_in": "r²SCAN", "starting_structure": "a calculated one from the Materials Project"}, "values": {"magnetic_order": "ferromagnetic", "kind_of_order_is_decided_in_this_method": true, "net_moment_μB_per_formula_unit": 6.0, "magnetisation_T": 0.53, "site_moments_μB": {"Cr": 2.8, "S": -0.07}, "list_of_orders": [{"order": "parallel spins", "energy_meV_per_magnetic_atom": 0}, {"order": "spins opposed in 1/4 of the Cr–Cr pairs at 3.60 Å and half at 6.23 Å", "energy_meV_per_magnetic_atom": 10.5}, {"order": "spins opposed in 1/3 of the Cr–Cr pairs at 3.60 Å and 2/3 at 6.23 Å", "energy_meV_per_magnetic_atom": 13.4}, {"order": "spins opposed in 2/3 of the Cr–Cr pairs at 3.60 Å and 1/3 at 6.23 Å", "energy_meV_per_magnetic_atom": 33}]}, "ground_state": {"method": "r²SCAN", "program": "dft", "energy_above_hull_meV_per_atom": 0}, "notes_on_the_results": {"notes": ["By their coarse meshes of k-points, the list's energies can be several meV off.", "This is the lowest state found from six collinear starts. The list's distances and energies, per Cr, are from rougher runs with fewer k-points, on the structure relaxed from parallel spins. With the two compared states relaxed and with the full k-points, the best other state lies 9.3 meV per Cr higher. The list leaves out further states, from +40 up.", "Without a U, the gap in r²SCAN of a compound with moments on an open d shell can be several times too narrow."]}}